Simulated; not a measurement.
{"formula": "Fr4NaCl5", "space_group": "R-3m", "property": "relaxed structure and formation energy", "method": {"name": "r²SCAN+rVV10", "program": "dft", "known_error": "On compounds with a large volume per atom in our tests, it missed measured formation enthalpies by 0.06 eV per atom and volumes by 1.7% on average."}, "notes": ["A learned potential took the relaxation's first steps, and DFT finished it. No distortion of lower symmetry was looked for, except any that an order of spins or orbitals brings, so the crystal may be unstable against one.", "The values with spin–orbit coupling rest on a further run, with no atom moved. All the others leave it out.", "The hull is built from a list of measured and predicted phases of these elements, in the same method. Most of those were relaxed by a learned potential and then loosely by DFT, which in a few left the potential's cell as it was.", "A label such as Fr1 counts that element's sites, in the structure's order.", "The formation energy is relative to bcc Fr (a calculated form, as the solid has never been made), bcc Na and Cl₂ molecules.", "Our list of phases has no other structure of this formula, so none was compared.", "Nearly all the compounds of Fr from which the hull is built are copies of like elements' compounds, so a missing competing phase is likelier than usual.", "Francium has no stable isotope, so this crystal is radioactive.", "The gap of a halide in r²SCAN+rVV10 is typically 25 to 35% too narrow, by our tests."], "values": {"formation_energy_eV_per_atom": -2.159, "energy_above_hull_meV_per_atom": 83, "band_gap_eV": 4.66, "gap_is_direct": false, "least_direct_gap_eV": 4.7, "density_g_per_cm3": 4.69, "volume_Å3_per_atom": 38.65, "magnetic_order": "none", "formation_energy_with_spin_orbit_eV_per_atom": -2.161, "band_gap_with_spin_orbit_eV": 4.57, "least_direct_gap_with_spin_orbit_eV": 4.64, "dimensions_of_bonding": 3, "is_polar": false, "nearest_neighbours_Å": {"Na–Cl": 3.01, "Fr–Cl": 3.49}, "neighbours": {"Fr1": "6 Cl at 3.49 Å [FrCl₆ octahedron, angles 84 to 96°]", "Fr2": "6 Cl at 3.49 Å [FrCl₆ octahedron, angles 84 to 96°]", "Na": "6 Cl at 3.01 Å [NaCl₆ octahedron, angles 78 to 102°]", "Cl1": "6 Fr at 3.49 Å", "Cl2": "6 Fr at 3.49 Å", "Cl3": "3 Na at 3.01 Å and 3 Fr at 3.49 Å"}, "lowest_mixture_of_other_formulas": [{"formula": "FrCl", "space_group": "Pm-3m", "share_of_atoms": 0.8, "formation_energy_eV_per_atom": -2.266, "structure_is_by_analogy": true}, {"formula": "NaCl", "space_group": "Fm-3m", "share_of_atoms": 0.2, "formation_energy_eV_per_atom": -2.147, "structure_is_from": "the Materials Project"}], "energy_above_that_mixture_meV_per_atom": 83}, "structure": {"cell": {"a": 4.667, "c": 61.477}, "sites": [["Fr", "6c", 0, 0, 0.2028], ["Fr", "6c", 0, 0, 0.3915], ["Na", "3a", 0, 0, 0], ["Cl", "3b", 0, 0, 0.5], ["Cl", "6c", 0, 0, 0.0943], ["Cl", "6c", 0, 0, 0.3114]], "relaxed_in": "r²SCAN+rVV10", "before_relaxation": {"source": "a guess, made by putting other elements into another crystal's structure, with its cell estimated from like compounds, by learned potentials and a fit to DFT's volumes", "space_group": "R-3m", "cell": {"a": 4.811, "c": 59.988}, "sites": [["Fr", "6c", 0, 0, 0.2028], ["Fr", "6c", 0, 0, 0.3919], ["Na", "3a", 0, 0, 0], ["Cl", "3b", 0, 0, 0.5], ["Cl", "6c", 0, 0, 0.0947], ["Cl", "6c", 0, 0, 0.3106]]}}, "notes_on_the_results": {"notes": ["Through its 6 Cl, Na shares edges with 6 Na. That count leaves out Fr.", "The relaxed crystal is itself among the listed phases, one built by analogy with a form of Cs₄NaCl₅.", "No moments survive from a start with parallel spins.", "The band gap is indirect, from the zone-boundary point k = (0.5, 0, 0.5) to Γ. The least direct gap lies at Γ. Here k is in the reciprocal axes of the conventional cell."]}, "run_times": {"relaxation_and_ground_state": ["The learned potential PET-MAD, first guess at the structure, which DFT may not use (10 atoms): 12 s on 4 vCPUs (Intel Xeon).", "r²SCAN+rVV10 single point, 2 runs (10 atoms, 25 k-points): 39 s and 60 s (spin-polarised) on 4 vCPUs (Intel Xeon).", "r²SCAN+rVV10 relaxation (10 atoms, 25 k-points, 8 steps): 2.7 min on 4 vCPUs (Intel Xeon).", "r²SCAN+rVV10 relaxation (10 atoms, 121 k-points, 2 steps): 17 s on 16 vCPUs (Intel Xeon).", "r²SCAN+rVV10 single point with band energies (10 atoms, 25 k-points, bands at 40 k-points): 14 s on 16 vCPUs (Intel Xeon).", "r²SCAN+rVV10 single point with band energies (10 atoms, 25 k-points, bands at 21 k-points): 44 s on 4 vCPUs (Intel Xeon).", "r²SCAN+rVV10+SOC single point with band energies (10 atoms, 25 k-points, bands at 8 k-points): 52 s on 16 vCPUs (Intel Xeon).", "Together these used 43 vCPU-minutes."]}}